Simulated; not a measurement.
{"formula": "YFeNi4", "space_group": "P-6m2", "property": "Bader charges", "method": {"name": "r²SCAN, with Bader's analysis of the density", "program": "our DFT code", "known_error": "In our tests on over 100 crystals, our DFT code's and VASP's mean charges of an element differed by 0.01 e in the median, and by about 0.3 e at most, in perchlorates, where our DFT code's match a calculation with all the electrons."}, "notes": ["A Bader charge is not an oxidation state: in a salt it's usually smaller, and in an alloy it also counts how the atoms share the space.", "Our own script averages the atoms' charges, and gives any maximum of the density on a bond between two like atoms of a non-metal or metalloid to those atoms.", "Electrons between the atoms, as in an electride, count as an atom's unless the density has a maximum there.", "The remaining notes are on the crystal's structure and ground state.", "r²SCAN puts the magnetic metals Cr, Fe and Co too low in energy beside many of their compounds, so one that has been made can seem unstable, most of all where that element is among its competing phases.", "r²SCAN can give a metal moments that are too large, or that the real one lacks, and can choose the wrong order."], "values": {"mean_charges_e": {"Y": 1.71, "Fe": 0.1, "Ni": -0.45}, "mean_basin_volumes_Å3": {"Y": 14.4, "Fe": 12.4, "Ni": 13.8}}, "structure": {"cell": {"a": 4.942, "c": 3.874}, "sites": [["Y", "1a", 0, 0, 0], ["Fe", "1c", "1/3", "2/3", 0], ["Ni", "1e", "2/3", "1/3", 0], ["Ni", "3k", 0.5015, 0.4985, 0.5]], "relaxed_in": "r²SCAN", "starting_structure": "a calculated one from the Materials Project"}, "ground_state": {"method": "r²SCAN", "program": "our DFT code", "energy_above_hull_meV_per_atom": 56, "magnetic_order": "ferromagnetic"}, "notes_on_the_results": {"notes": ["The remaining notes are on the crystal's structure and ground state.", "The crystal lies 56 meV per atom above another structure of this formula, one built by analogy with a form of YNi₄Si, in space group Cmmm."]}, "run_times": {"this_property": ["Our DFT code, r²SCAN single point with Bader charges (6 atoms, 1,300 k-points, spin-polarised): 2.7 min on 4 vCPUs (Intel Xeon)."]}}